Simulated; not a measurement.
{"subject": "A step of wet etching: the Si–Si bond of SiH–Si at a corner of a ten-atom cage cut from silicon and capped with H, as on a (111) face, attacked in water by HF, with 3 further water molecules", "context": "The cluster is a free molecule that stands for one site of silicon, with no lattice to hold it. The etchant is met in dilute HF. Clusters and etchants are crossed systematically, so this needn't be a workable etch, and one step's rate isn't a film's etch rate.", "cluster_smiles": "[SiH2]1[SiH]2[SiH2][SiH]3[SiH2][SiH]1[SiH2][SiH:1]([SiH2]2)[SiH2:2]3", "etchant_smiles": "[FH:3]", "numbered_atoms": "1 is the centre, 2 leaves it, and 3 or an atom like it attacks. Protons on N, O, S and halogens are free to move, so the names are of the starting forms.", "total_charge": 0, "method": {"search": "A learned potential (OrbMol-v2), with a correction for the solvent that we fitted to DFT, searched at random for the complexes, intermediates and saddles, with protons passing directly or by way of the other molecules. It kept only paths on which the named etchant breaks the named bond, though a water may bind the centre too, and which leave the cluster's other bonds whole. So an attack by another of the molecules, on another bond or on a capping group may be faster. Most of that search ran on a quicker network that we taught to copy the potential, which then refined the lowest. All structures are closed shells, so no path by way of radicals, or of the solid's own electrons and holes, was searched.", "structures_and_vibrations": "B3LYP-D4 in PySCF, in a C-PCM continuum of water with SMD's radii (but at least 2 Å for metals), then converged the lowest candidates, followed each saddle downhill to both its ends by relaxations in short steps, and gave the vibrations, by differences of its forces. Its basis is def2-SVP on H to F, and def2-TZVP on heavier atoms without the main groups' f functions, with diffuse functions on N, chalcogens and halogens. Every structure, vibration and energy here is from DFT or beyond. ", "energies": "Final energies are single points by PySCF, in the def2-TZVPD basis with density fitting, in SMD's continuum of water at 25 °C, with SMD18's radii for Br and I and at least 2 Å for each metal. Elements past Kr have def2's scalar-relativistic core potentials, and there is no other relativity, no spin–orbit coupling and no counterpoise correction. The second continuum is C-PCM, with 1.2 times the van der Waals radii (1.32 Å for H, and at least 2.4 Å for metals) and no surface tensions. The values in a vacuum are on the same structures. There most ions with two or more negative charges don't bind their last electrons, which only the basis holds in. CCSD(T) is a composite estimate of its basis limit in a vacuum, with ωB97M-V's solvation energy added: Hartree–Fock in quadruple zeta, MP2's correlation extrapolated from triple and quadruple zeta (both by PySCF), and Psi4's DLPNO-CCSD(T) less its local MP2 in triple zeta, with its normal cut-offs, but for a tight one on pairs and looser ones on triples. The bases are jun-cc-pV(n+d)Z for H, B to F and Al to Cl, cc-pwCVnZ for the d block, and aug-cc-pwCVnZ less its highest diffuse shell for the heavier p block, with core potentials from Cu on. The d block's outer cores and the heavier p block's d shells are correlated, and other cores are frozen. On 14 small reactions of ours, the local approximation was 0.014 eV (0.6% of their mean size) from canonical CCSD(T) on average, and at most 0.04 eV (3%), and bound every complex a little too weakly.", "charges_and_bond_orders": "Charges, Wiberg's bond orders (both in intrinsic atomic orbitals) and frontier levels are ωB97M-V's in SMD. Atoms are numbered by their lines in that point's own structure, and angles are in degrees.", "free_energies": "A free energy adds to each method's energy the zero-point and thermal terms of a rigid rotor and harmonic oscillator, with Grimme's free-rotor entropy for soft modes, at 1 mol/L. Each state is the lowest arrangement that was found for it, with no symmetry number or entropy of conformers, so values are for one bond. Changes of conformer and of hydrogen bonds, the moves of protons away from an intermediate's centre or within the reactants' and products' complexes, and a metal's uptake of water are all taken to be fast.", "barriers_and_rates": "The barrier is the largest rise in free energy along the path, from the separate reactants, their complex, or any intermediate that is reached before that rise's top. B3LYP-D4, with estimated thermal terms, judges which minima off the path are so reached. But where such a minimum seemed deep enough to raise the barrier, and its way in lay within about 30 kJ/mol of that top, ωB97M-V at 25 °C settles it for all methods. Every method's barrier is along the path that is lowest by ωB97M-V, which needn't be its own lowest. Rates are Eyring's, with no tunnelling or recrossing. The continuum is that of pure water at 25 °C at every temperature, which is a rough stand-in for a hot or concentrated bath, and its own entropy is counted in the energy. Bringing molecules together costs a gas's entropy here, so a barrier from the separate reactants probably grows too fast with temperature, by roughly 15 kJ/mol in 100 K, and these rates give no reliable activation energy."}, "known_errors": "These calculations missed their check against measurements, in every method. On 31 measured rates of molecules in water, ωB97M-V's barriers are 13 kJ/mol (17%) off on average, which is over a hundredfold in rate. It orders 49 of 53 clearly different pairs of molecules' rates rightly, but its differences are about as far off as the measured ones are large. Against 19 etch rates of Si, Ge and their compounds, each taken as one site's barrier, it's 27 kJ/mol (30%) off, and orders only 16 of 21 clear pairs rightly, so it doesn't predict selectivities. Its 22 activation energies are 30 kJ/mol (51%) too low on average. No molecule tested an oxidation, fluoride's attack on Si, or any bond of Si or Ge but Si–O, and nothing tested HfO₂, ZrO₂, a low-k film or any III–V compound but AlN. For Si–Si and Si–H bonds, ωB97M-V's barriers are 4 kJ/mol (5%) off on average against five etch rates of silicon, in baths with no oxidant. In our own tests, three new searches in place of the one, with an earlier and less thorough way of following them up, moved 102 barriers by 4 kJ/mol (6%) on average, 13 of them by over 10, and by at most 26. Converging and vibrating the structures again in a triple-zeta basis on every atom moved 21 smaller cases' barriers by 1.2 kJ/mol (1.4%) on average, and by at most 4. The forces leave out the grid's response. Adding it, on a finer grid, moved 34 structures' free energies by 0.3 kJ/mol on average (0.4% of a typical barrier), and by at most 3.", "separate_reactants": {"about": "The zero of every level is the cluster alone at 1 mol/L, and the etchant together with its waters at 1 mol/L, each in the continuum.", "cluster": {"centre": "Si8", "centre's_charge": 0.03, "centre's_neighbours": [{"atoms": "Si8–Si10", "group": "SiH₂(Si), which leaves", "length_ang": 2.347, "bond_order": 0.99, "charge": 0.24}, {"atoms": "Si8–Si7", "group": "SiH₂(Si)", "length_ang": 2.347, "bond_order": 0.99, "charge": 0.24, "angle_from_the_leaving_atom": 109}, {"atoms": "Si8–Si9", "group": "SiH₂(Si)", "length_ang": 2.347, "bond_order": 0.99, "charge": 0.24, "angle_from_the_leaving_atom": 109}, {"atoms": "Si8–H22", "group": "H", "length_ang": 1.492, "bond_order": 0.96, "charge": -0.08, "angle_from_the_leaving_atom": 110}], "highest_filled_eV": -9.508, "lowest_empty_eV": 0.382}, "etchant_with_its_waters": {"molecules": "HF + 3 H₂O", "highest_filled_eV": -11.694}}, "mechanism": "associative: the centre takes a new group, and the bond breaks afterwards", "lowest_path_found": [{"point": "the reactants' complex", "molecules": "Si₁₀H₁₆ + HF + 3 H₂O", "free_energy_at_25_C_kJ_per_mol": {"ωB97M-V": 28.1, "PBE0-D3(BJ)": 25.6, "r²SCAN-D4": 28.0, "LC-ωPBE-D3(BJ)": 25.8, "ωB97M-V in C-PCM": 37.3}, "energy_without_thermal_terms_by_ωB97M-V_kJ_per_mol": -22.1, "centre": "Si8", "centre's_charge": 0.03, "centre's_neighbours": [{"atoms": "Si8–Si10", "group": "SiH₂(Si), which leaves", "length_ang": 2.348, "bond_order": 0.99, "charge": 0.24}, {"atoms": "Si8–Si7", "group": "SiH₂(Si)", "length_ang": 2.346, "bond_order": 0.99, "charge": 0.24, "angle_from_the_leaving_atom": 109}, {"atoms": "Si8–Si9", "group": "SiH₂(Si)", "length_ang": 2.347, "bond_order": 0.99, "charge": 0.24, "angle_from_the_leaving_atom": 109}, {"atoms": "Si8–H26", "group": "H", "length_ang": 1.492, "bond_order": 0.96, "charge": -0.08, "angle_from_the_leaving_atom": 110}]}, {"point": "saddle 1", "what": "Between the two ends of its descents, Si8–F11 forms, H35 moves from O14 to O13 and H36 moves from F11 to O14.", "unstable_mode_per_cm": "240i", "that_mode_mostly_changes": ["O14–H35", "O13–H35"], "free_energy_at_25_C_kJ_per_mol": {"ωB97M-V": 85.4, "PBE0-D3(BJ)": 85.6, "r²SCAN-D4": 83.1, "LC-ωPBE-D3(BJ)": 91.1, "ωB97M-V in C-PCM": 100.5}, "energy_without_thermal_terms_by_ωB97M-V_kJ_per_mol": 34.8, "centre": "Si8", "centre's_charge": 0.35, "centre's_neighbours": [{"atoms": "Si8–Si10", "group": "SiH₂(Si), which leaves", "length_ang": 2.345, "bond_order": 0.96, "charge": 0.22}, {"atoms": "Si8–Si7", "group": "SiH₂(Si)", "length_ang": 2.348, "bond_order": 0.96, "charge": 0.21, "angle_from_the_leaving_atom": 124}, {"atoms": "Si8–Si9", "group": "SiH₂(Si)", "length_ang": 2.476, "bond_order": 0.8, "charge": 0.06, "angle_from_the_leaving_atom": 93}, {"atoms": "Si8–F11", "group": "F", "length_ang": 1.967, "bond_order": 0.23, "charge": -0.67, "hydrogen_bonds_accepted": 1, "angle_from_the_leaving_atom": 88}, {"atoms": "Si8–H26", "group": "H", "length_ang": 1.492, "bond_order": 0.91, "charge": -0.13, "angle_from_the_leaving_atom": 118}], "other_changing_bonds": [{"atoms": "F11–H36", "length_ang": 1.519, "bond_order": 0.15}, {"atoms": "O13–H35", "length_ang": 1.145, "bond_order": 0.48}, {"atoms": "O14–H35", "length_ang": 1.278, "bond_order": 0.35}]}, {"point": "intermediate 1", "what": "an adduct", "molecules": "Si₁₀H₁₆F⁻ + H₃O⁺ + 2 H₂O", "free_energy_at_25_C_kJ_per_mol": {"ωB97M-V": 83.4, "PBE0-D3(BJ)": 84.0, "r²SCAN-D4": 81.3, "LC-ωPBE-D3(BJ)": 89.1, "ωB97M-V in C-PCM": 100.9}, "energy_without_thermal_terms_by_ωB97M-V_kJ_per_mol": 32.2, "centre": "Si8", "centre's_charge": 0.35, "centre's_neighbours": [{"atoms": "Si8–Si10", "group": "SiH₂(Si), which leaves", "length_ang": 2.346, "bond_order": 0.96, "charge": 0.21}, {"atoms": "Si8–Si7", "group": "SiH₂(Si)", "length_ang": 2.349, "bond_order": 0.96, "charge": 0.21, "angle_from_the_leaving_atom": 123}, {"atoms": "Si8–Si9", "group": "SiH₂(Si)", "length_ang": 2.475, "bond_order": 0.8, "charge": 0.06, "angle_from_the_leaving_atom": 93}, {"atoms": "Si8–F11", "group": "F", "length_ang": 1.959, "bond_order": 0.24, "charge": -0.67, "hydrogen_bonds_accepted": 1, "angle_from_the_leaving_atom": 89}, {"atoms": "Si8–H26", "group": "H", "length_ang": 1.492, "bond_order": 0.91, "charge": -0.13, "angle_from_the_leaving_atom": 118}], "imaginary_modes_counted_as_real_per_cm": ["130i"]}, {"point": "saddle 2", "what": "Between the two ends of its descents, Si8–Si10 breaks and H33 moves from O12 to Si10.", "unstable_mode_per_cm": "118i", "that_mode_mostly_changes": ["Si10–H33", "Si8–Si10"], "free_energy_at_25_C_kJ_per_mol": {"ωB97M-V": 124.5, "PBE0-D3(BJ)": 133.2, "r²SCAN-D4": 129.3, "LC-ωPBE-D3(BJ)": 144.5, "ωB97M-V in C-PCM": 138.3}, "energy_without_thermal_terms_by_ωB97M-V_kJ_per_mol": 79.6, "centre": "Si8", "centre's_charge": 0.71, "centre's_neighbours": [{"atoms": "Si8–Si10", "group": "SiH₂(Si), which leaves", "length_ang": 3.553, "bond_order": 0.08, "charge": -0.27}, {"atoms": "Si8–Si7", "group": "SiH₂(Si)", "length_ang": 2.361, "bond_order": 0.97, "charge": 0.19, "angle_from_the_leaving_atom": 84}, {"atoms": "Si8–Si9", "group": "SiH₂(Si)", "length_ang": 2.367, "bond_order": 0.96, "charge": 0.2, "angle_from_the_leaving_atom": 81}, {"atoms": "Si8–F11", "group": "F", "length_ang": 1.666, "bond_order": 0.56, "charge": -0.61, "hydrogen_bonds_accepted": 0, "angle_from_the_leaving_atom": 170}, {"atoms": "Si8–H26", "group": "H", "length_ang": 1.482, "bond_order": 0.92, "charge": -0.14, "angle_from_the_leaving_atom": 67}], "other_changing_bonds": [{"atoms": "Si10–H33", "length_ang": 2.125, "bond_order": 0.25}, {"atoms": "O12–H33", "length_ang": 1.057, "bond_order": 0.61}]}, {"point": "the products' complex", "molecules": "Si₁₀H₁₇F + 3 H₂O", "free_energy_at_25_C_kJ_per_mol": {"ωB97M-V": -17.0, "PBE0-D3(BJ)": 10.2, "r²SCAN-D4": 1.0, "LC-ωPBE-D3(BJ)": -1.2, "ωB97M-V in C-PCM": -8.3}, "energy_without_thermal_terms_by_ωB97M-V_kJ_per_mol": -56.3, "centre": "Si8", "centre's_charge": 0.71, "centre's_neighbours": [{"atoms": "Si8–Si10", "group": "SiH₃(Si), which leaves", "length_ang": 4.066, "bond_order": 0, "charge": 0.43}, {"atoms": "Si8–Si7", "group": "SiH₂(Si)", "length_ang": 2.363, "bond_order": 0.97, "charge": 0.19}, {"atoms": "Si8–Si9", "group": "SiH₂(Si)", "length_ang": 2.362, "bond_order": 0.97, "charge": 0.19}, {"atoms": "Si8–F11", "group": "F", "length_ang": 1.664, "bond_order": 0.57, "charge": -0.58, "hydrogen_bonds_accepted": 1}, {"atoms": "Si8–H26", "group": "H", "length_ang": 1.487, "bond_order": 0.93, "charge": -0.12}]}], "barrier": {"at_25_C_kJ_per_mol": {"ωB97M-V": 124.5, "PBE0-D3(BJ)": 133.2, "r²SCAN-D4": 129.3, "LC-ωPBE-D3(BJ)": 144.5, "ωB97M-V in C-PCM": 138.3}, "range_over_the_methods_kJ_per_mol": 20.0, "that_range_as_percent_of_ωB97M-V's_barrier": 16, "by_ωB97M-V_it_runs": "from the separate reactants to saddle 2", "its_parts_by_ωB97M-V_kJ_per_mol": {"energy_in_a_vacuum": 127.8, "the_continuum": -48.2, "zero_point_energy": -2.7, "thermal_enthalpy": 4.2, "minus_T_times_entropy": 43.4}, "the_same_rise_by_the_structures'_B3LYP-D4_kJ_per_mol": 148.3}, "rates": [{"celsius": 25, "barrier_by_ωB97M-V_kJ_per_mol": 124.5, "log10_of_the_rate_per_second_with_1_mol_per_L_of_etchant": {"ωB97M-V": -9.0, "PBE0-D3(BJ)": -10.5, "r²SCAN-D4": -9.9, "LC-ωPBE-D3(BJ)": -12.5, "ωB97M-V in C-PCM": -11.4}, "log10_of_the_dilute_rate_constant_from_the_separate_reactants_by_ωB97M-V_L_per_mol_s": -9.0}, {"celsius": 80, "barrier_by_ωB97M-V_kJ_per_mol": 133.5, "log10_of_the_rate_per_second_with_1_mol_per_L_of_etchant": {"ωB97M-V": -6.9, "PBE0-D3(BJ)": -8.2, "r²SCAN-D4": -7.6, "LC-ωPBE-D3(BJ)": -9.8, "ωB97M-V in C-PCM": -8.9}}], "another_path": {"mechanism": "direct: no adduct of the new group was found to lie on the path", "points": ["the reactants' complex", {"point": "saddle 3", "what": "Between the two ends of its descents, Si8–F11 forms, Si8–Si10 breaks, H32 moves from O12 to Si10, H33 moves from O13 to O14, H35 moves from F11 to O13 and H36 moves from O14 to O12.", "unstable_mode_per_cm": "468i", "that_mode_mostly_changes": ["Si10–H32", "O12–H32"], "free_energy_at_25_C_kJ_per_mol": {"ωB97M-V": 131.3, "PBE0-D3(BJ)": 138.5, "r²SCAN-D4": 130.1, "LC-ωPBE-D3(BJ)": 148.9, "ωB97M-V in C-PCM": 140.5}, "energy_without_thermal_terms_by_ωB97M-V_kJ_per_mol": 92.1, "centre": "Si8", "centre's_charge": 0.68, "centre's_neighbours": [{"atoms": "Si8–Si10", "group": "SiH₂(Si), which leaves", "length_ang": 3.496, "bond_order": 0.09, "charge": -0.21}, {"atoms": "Si8–Si7", "group": "SiH₂(Si)", "length_ang": 2.362, "bond_order": 0.97, "charge": 0.19, "angle_from_the_leaving_atom": 83}, {"atoms": "Si8–Si9", "group": "SiH₂(Si)", "length_ang": 2.365, "bond_order": 0.97, "charge": 0.21, "angle_from_the_leaving_atom": 82}, {"atoms": "Si8–F11", "group": "F", "length_ang": 1.68, "bond_order": 0.55, "charge": -0.59, "hydrogen_bonds_accepted": 1, "angle_from_the_leaving_atom": 171}, {"atoms": "Si8–H26", "group": "H", "length_ang": 1.481, "bond_order": 0.93, "charge": -0.13, "angle_from_the_leaving_atom": 70}], "other_changing_bonds": [{"atoms": "Si10–H32", "length_ang": 1.998, "bond_order": 0.36}, {"atoms": "O12–H32", "length_ang": 1.125, "bond_order": 0.52}, {"atoms": "O12–H36", "length_ang": 1.045, "bond_order": 0.62}, {"atoms": "O14–H36", "length_ang": 1.489, "bond_order": 0.21}]}, "the products' complex"], "barrier_at_25_C_kJ_per_mol": {"ωB97M-V": 131.3, "PBE0-D3(BJ)": 138.5, "r²SCAN-D4": 130.1, "LC-ωPBE-D3(BJ)": 148.9, "ωB97M-V in C-PCM": 140.5}}, "net_reaction": {"about": "That bond's reaction with the neutral reagent, between separate molecules in the continuum with no explicit water, each at 1 mol/L but for water, which is pure. Against eight measured equilibria, ωB97M-V's net reactions are 28 kJ/mol (109%) too favourable for the four in which HF replaces a borate's OH, and 6 (47%) off on average for the rest. Against the NBS tables (Wagman et al., J. Phys. Chem. Ref. Data 11, Suppl. 2, 1982), ωB97M-V in SMD hydrates a lone HF 14 kJ/mol (43%) too weakly, and a water 4 kJ/mol (16%) too strongly, which by itself makes the side with HF too high.", "smiles": "F + [SiH2]1[SiH]2[SiH2][SiH]3[SiH2][SiH]1[SiH2][SiH]([SiH2]2)[SiH2]3 >> F[SiH]1[SiH2][SiH]2[SiH2][SiH]([SiH3])[SiH2][SiH]([SiH2]1)[SiH2]2", "free_energy_at_25_C_kJ_per_mol": {"ωB97M-V": -56.3, "PBE0-D3(BJ)": -34.9, "r²SCAN-D4": -51.8, "LC-ωPBE-D3(BJ)": -38.6, "CCSD(T)": -46.2, "ωB97M-V in C-PCM": -55.8}, "energy_without_thermal_terms_by_ωB97M-V_kJ_per_mol": -82.7}, "other_saddles_or_held_points": {"about": "These are the structures' own B3LYP-D4 energies, with no thermal terms, above the reactants' complex. None is on the paths above.", "list": [{"between": ["the products' complex", "an intermediate with the bond broken and a new group on the centre"], "is_a_saddle": true, "energy_kJ_per_mol": 109.3, "changing_bonds_ang": ["Si–H 2.24", "O–H 1.03", "O–H 1.22", "O–H 1.20"]}, {"between": ["intermediate 1", "an intermediate with the bond broken and a new group on the centre"], "is_a_saddle": false, "energy_kJ_per_mol": 120.7, "changing_bonds_ang": ["Si–Si 4.21"]}]}, "starts_in_the_search": 8383, "doubts": ["Some of these results are doubtful; see the notes after them."], "series": ["A bond at a corner of a ten-atom cage cut from silicon and capped with H, as on a (111) face, in which what changes is the centre's groups", "Si–Si bonds of a centre with H in cages cut from silicon, in which what changes is the site", "MH–M′ in a ten-atom cage, as on a (111) face, in which what changes is the elements", "SiH–Si at a corner of a ten-atom cage cut from silicon and capped with H, as on a (111) face with each etchant"], "structures_ang": {"the separate cluster": ["Si 2.608 -0.470 -0.555", "Si 1.339 -1.629 1.045", "Si -0.480 -2.666 -0.016", "Si -1.821 -1.046 -1.058", "Si -0.543 0.114 -2.649", "Si 1.279 1.159 -1.601", "Si 0.479 2.664 0.014", "Si -0.793 1.516 1.619", "Si 0.545 -0.113 2.651", "Si -2.605 0.468 0.556", "H 3.126 -1.426 -1.574", "H 3.776 0.179 0.103", "H 2.189 -2.660 1.708", "H -1.287 -3.418 0.986", "H 0.016 -3.638 -1.030", "H -2.979 -1.706 -1.727", "H -0.052 -0.833 -3.688", "H -1.392 1.138 -3.322", "H 2.089 1.896 -2.615", "H -0.364 3.701 -0.643", "H 1.624 3.352 0.674", "H -1.299 2.478 2.642", "H -0.253 -0.840 3.678", "H 1.694 0.539 3.339", "H -3.433 -0.253 1.562", "H -3.466 1.494 -0.097"], "the reactants' complex": ["Si 0.795 -0.874 2.085", "Si 2.107 -0.693 0.148", "Si 3.518 1.173 0.350", "Si 2.231 3.119 0.614", "Si 0.910 2.918 2.544", "Si -0.511 1.059 2.346", "Si -1.893 1.354 0.472", "Si -0.582 1.531 -1.466", "Si 0.724 -0.401 -1.725", "Si 0.837 3.390 -1.256", "F -1.753 -3.779 -2.939", "O -2.674 -2.806 0.565", "O -3.187 -2.095 -1.957", "O -0.561 -4.264 -0.440", "H -0.086 -2.071 1.995", "H 1.676 -1.045 3.274", "H 2.927 -1.928 -0.021", "H 4.371 1.294 -0.865", "H 4.418 1.003 1.525", "H 3.132 4.302 0.743", "H 1.786 2.759 3.739", "H 0.101 4.155 2.733", "H -1.350 0.936 3.574", "H -2.703 2.593 0.642", "H -2.835 0.208 0.349", "H -1.465 1.703 -2.656", "H 1.567 -0.268 -2.947", "H -0.151 -1.588 -1.902", "H 0.026 4.630 -1.104", "H 1.666 3.534 -2.486", "H -0.831 -4.155 -1.375", "H -2.378 -2.097 1.156", "H -1.857 -3.314 0.336", "H -2.859 -1.200 -2.138", "H -3.048 -2.244 -0.978", "H 0.287 -3.798 -0.371", "H -2.357 -3.045 -2.564"], "saddle 1": ["Si -2.006 -1.906 2.716", "Si -3.169 -1.830 0.681", "Si -3.545 0.455 0.307", "Si -1.475 1.461 -0.139", "Si -0.041 1.251 1.705", "Si 0.125 -0.995 2.362", "Si 1.165 -2.264 0.678", "Si 0.381 -1.700 -1.462", "Si -1.836 -2.722 -1.048", "Si -0.554 0.379 -2.011", "F 2.148 -0.941 -1.874", "O 1.471 3.775 -1.601", "O 3.530 2.821 -0.365", "O 3.775 0.416 -0.491", "H -2.737 -1.158 3.780", "H -1.849 -3.310 3.193", "H -4.486 -2.518 0.847", "H -4.204 1.091 1.484", "H -4.439 0.669 -0.868", "H -1.662 2.912 -0.447", "H 1.309 1.777 1.358", "H -0.556 2.071 2.839", "H 0.932 -1.078 3.617", "H 0.853 -3.699 0.951", "H 2.642 -2.119 0.840", "H 0.649 -2.660 -2.572", "H -2.721 -2.681 -2.261", "H -1.738 -4.186 -0.729", "H 0.403 1.317 -2.673", "H -1.664 0.179 -2.990", "H 2.707 3.178 -0.852", "H 1.041 3.079 -2.128", "H 0.785 4.084 -0.988", "H 4.310 3.222 -0.784", "H 3.610 1.682 -0.444", "H 3.094 -0.099 -1.036", "H 3.749 0.046 0.407"], "saddle 2": ["Si 2.103 0.111 2.967", "Si 0.175 -1.183 3.302", "Si 0.406 -3.188 2.103", "Si 0.528 -2.735 -0.189", "Si 2.455 -1.454 -0.543", "Si 2.350 0.549 0.676", "Si 0.610 1.962 -0.024", "Si -1.521 1.607 0.929", "Si -1.698 0.136 2.775", "Si -1.390 -1.489 -0.808", "F -1.856 3.080 1.632", "O -1.386 0.693 -3.096", "O -2.220 3.087 -2.534", "O 1.040 0.774 -3.996", "H 2.009 1.393 3.722", "H 3.296 -0.623 3.476", "H 0.056 -1.494 4.759", "H 1.601 -3.888 2.663", "H -0.774 -4.056 2.388", "H 0.727 -4.032 -0.909", "H 2.576 -1.091 -1.989", "H 3.722 -2.153 -0.174", "H 3.614 1.317 0.462", "H 0.538 2.012 -1.504", "H 0.981 3.336 0.435", "H -2.616 1.456 -0.058", "H -2.947 -0.669 2.705", "H -1.854 1.068 3.934", "H -2.110 -2.554 -1.614", "H -2.164 -1.648 0.482", "H 1.135 0.275 -4.823", "H -0.429 0.742 -3.448", "H -1.364 0.096 -2.224", "H -2.556 3.533 -3.328", "H -2.976 3.056 -1.925", "H -1.705 1.632 -2.857", "H 1.643 0.340 -3.369"], "the products' complex": ["Si -1.160 -0.939 1.292", "Si 0.247 0.935 1.385", "Si -1.001 2.873 0.935", "Si -2.007 2.783 -1.184", "Si -3.364 0.872 -1.301", "Si -2.137 -1.075 -0.837", "Si -0.506 -1.433 -2.498", "Si 1.668 -0.682 -1.959", "Si 2.024 0.796 -0.152", "Si -0.388 2.703 -2.876", "F 2.485 -2.067 -1.525", "O 2.599 -1.749 2.966", "O 0.490 -1.429 4.723", "O 2.109 -3.508 0.901", "H -0.406 -2.187 1.577", "H -2.232 -0.798 2.316", "H 0.826 1.068 2.752", "H -2.070 3.021 1.961", "H -0.110 4.064 1.023", "H -2.838 4.003 -1.395", "H -4.466 0.999 -0.306", "H -3.976 0.762 -2.654", "H -3.074 -2.236 -0.880", "H -0.371 -2.898 -2.737", "H -0.930 -0.797 -3.775", "H 2.380 -0.208 -3.175", "H 3.251 0.309 0.536", "H 2.311 2.150 -0.699", "H 0.418 1.462 -2.709", "H -1.011 2.649 -4.223", "H 1.233 -1.540 4.084", "H 2.429 -2.380 2.225", "H 3.381 -2.099 3.418", "H 0.239 -0.497 4.643", "H 2.252 -3.065 0.045", "H 1.161 -3.715 0.910", "H 0.547 3.855 -2.809"], "saddle 3": ["Si -1.056 -2.875 1.888", "Si -2.754 -1.304 1.494", "Si -3.606 -1.602 -0.672", "Si -1.920 -1.222 -2.251", "Si -0.307 -2.883 -1.901", "Si 0.606 -2.659 0.247", "Si 1.680 -0.577 0.432", "Si 0.359 1.212 1.228", "Si -1.873 0.833 1.913", "Si -1.104 0.981 -1.938", "F 1.108 1.564 2.690", "O 1.641 2.367 -2.163", "O 3.402 3.118 2.056", "O 3.608 2.503 -0.581", "H -0.467 -2.667 3.241", "H -1.624 -4.252 1.849", "H -3.845 -1.509 2.493", "H -4.180 -2.979 -0.736", "H -4.733 -0.647 -0.877", "H -2.509 -1.462 -3.606", "H 0.808 -2.766 -2.886", "H -0.877 -4.254 -2.049", "H 1.650 -3.704 0.465", "H 2.333 -0.236 -0.857", "H 2.764 -0.715 1.450", "H 0.531 2.482 0.487", "H -1.801 0.967 3.399", "H -2.764 1.914 1.419", "H -2.218 1.527 -1.078", "H -1.523 1.572 -3.268", "H 4.145 1.696 -0.599", "H 0.739 1.751 -1.893", "H 3.490 2.723 0.381", "H 3.239 4.065 2.192", "H 2.643 2.672 2.474", "H 2.410 2.376 -1.457", "H 2.004 1.989 -2.985"]}, "notes_on_the_results": {"doubts": ["For intermediate 1: a further imaginary mode of 130i cm⁻¹ remained, though it was pushed along that mode and relaxed again."]}, "run_times": ["search by a learned potential (OrbMol-v2) plus a model of solvation (37 atoms): 1,113 s on 32 vCPUs (AMD EPYC).", "convergence of saddles, with the descents to their ends, by B3LYP-D4 in C-PCM water, in PySCF, 6 runs (37 atoms): 821 to 3,011 s each on 16 vCPUs (AMD EPYC).", "relaxation of the lowest candidates by B3LYP-D4 in C-PCM water, in PySCF, 6 runs (26 to 37 atoms): 52 to 1,770 s each on 16 vCPUs (AMD EPYC, Intel Xeon).", "vibrations by B3LYP-D4 in C-PCM water, in PySCF, 14 runs (26 to 37 atoms): 543 to 1,668 s each on 32 vCPUs (AMD EPYC, Intel Xeon).", "def2-TZVPD single points in PySCF, in four functionals in SMD water, and in ωB97M-V also in C-PCM and a vacuum, 8 runs (28 to 37 atoms): 506 to 2,498 s each on 8 vCPUs (AMD EPYC).", "search by a learned potential (OrbMol-v2) plus a model of solvation, 3 runs (11 to 28 atoms): 37 to 238 s each on 16 vCPUs (AMD EPYC).", "relaxation of the lowest candidates by B3LYP-D4 in C-PCM water, in PySCF, 2 runs (2 to 11 atoms): 12 to 117 s each on 4 vCPUs (AMD EPYC).", "vibrations by B3LYP-D4 in C-PCM water, in PySCF, 2 runs (2 to 11 atoms): 7 to 113 s each on 4 vCPUs (AMD EPYC).", "search by a learned potential (OrbMol-v2) plus a model of solvation (2 atoms): 11 s on 4 vCPUs (AMD EPYC).", "def2-TZVPD single points in PySCF, in four functionals in SMD water, and in ωB97M-V also in C-PCM and a vacuum, 3 runs (2 to 26 atoms): 11 to 874 s each on 4 vCPUs (AMD EPYC)."]}